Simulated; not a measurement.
{"formula": "Ba2YAlSe5", "space_group": "P-1", "property": "point defect", "of": {"defect": "N on Se's site", "site": ["Se", "2i", 0.2117, 0.4076, 0.9252]}, "method": {"name": "HSE06 supercell at one k-point, with the atoms held where r²SCAN+rVV10 left them after a search in PBEsol, and corrected for its size", "program": "VASP 6.6.1, with our DFT code for the band gap and the permittivities, and pydefect 0.10.1 for the correction"}, "notes": ["Charges from +1 to −1 were calculated, in a supercell of 54 atoms whose images lie 10.6 Å apart. There, at one mean-value k-point, away from Γ, VASP relaxed twelve defect structures with PBEsol, and then, with r²SCAN+rVV10, the best at each charge that the defect held. A relaxation stops, often at its first step in the second functional, once it is predicted to gain under 4 meV more in the first or 8 meV in the second, and that gain is counted. One that runs out of steps may have up to 50 meV left. The size correction (after Kumagai and Oba) uses a static permittivity of 11.5 to 12.5 by axis. Of three sites it is on the one that is lowest at a charge of −1, by 0.58 and 0.73 eV in PBEsol. Its other charges were started only there, and on another site its levels may differ. Of the five sites that Se has, only three were calculated.", "Only the nearest neighbours are listed, so longer bonds may be left out.", "The remaining notes are on the crystal's structure and ground state.", "The gap in r²SCAN+rVV10 is typically 20 to 30% too narrow, by our tests."], "caution": "Some of these results are doubtful; see the notes after them.", "values": {"host_band_gap_eV": 2.53, "stable_charges": [1, -1], "transition_levels": [{"charges": "+1/-1", "above_valence_band_eV": 0.86, "below_conduction_band_eV": 1.67}]}, "structure": {"cell": {"a": 7.293, "b": 8.683, "c": 9.424, "alpha": 103.57, "beta": 102.9, "gamma": 107.46}, "sites": [["Ba", "2i", 0.1308, 0.4759, 0.2893], ["Ba", "2i", 0.1627, 0.991, 0.2951], ["Y", "2i", 0.4977, 0.2295, 0.998], ["Al", "2i", 0.3044, 0.3717, 0.6899], ["Se", "2i", 0.008, 0.7582, 0.5057], ["Se", "2i", 0.2037, 0.9108, 0.9453], ["Se", "2i", 0.2117, 0.4076, 0.9252], ["Se", "2i", 0.4815, 0.6499, 0.6876], ["Se", "2i", 0.488, 0.1866, 0.6852]], "relaxed_in": "r²SCAN+rVV10", "starting_structure": "a guess, made by putting other elements into another crystal's structure, and relaxing or resizing it with learned potentials"}, "ground_state": {"method": "r²SCAN+rVV10", "program": "our DFT code", "energy_above_hull_meV_per_atom": 0, "magnetic_order": "none"}, "notes_on_the_results": {"notes": ["VASP then ran HSE06 on four of the defect's structures and on the perfect cell, with the atoms held. Those are the states that were stable in r²SCAN or might become so, and the hybrid hasn't tested any other charge. The valence-band top is the perfect cell's highest level, moved by r²SCAN's step from its k-point to the true top, and the gap of 2.5 eV is HSE06's by our DFT code.", "As the Fermi level rises through the gap, the defect's charge goes from +1 to −1. (+1/−1) lies 0.86 eV above the valence-band top and 1.67 eV below the conduction-band bottom. It takes more than one electron at once (negative U), and there the charge 0 lies 0.30 eV higher.", "Counting from the valence-band top, the study from r²SCAN+rVV10's energies, in the same gap, has (+1/−1) at 0.70 eV.", "At a charge of −1, it has 1 Al at 1.85 Å and 2 Y at 2.24 Å, where Se had 1 Al at 2.44 Å, 2 Y at 3.00 to 3.03 Å and 1 Ba at 3.40 Å (of which 1 Ba is now 3.69 Å away), and lies 0.7 Å off the site. At a charge of +1, it has 1 Al at 1.91 Å, 1 Se at 1.97 Å and 2 Y at 2.43 to 2.46 Å, where Se had 1 Al at 2.44 Å, 2 Y at 3.00 to 3.03 Å and 1 Ba at 3.40 Å (of which 1 Ba is now 4.65 Å away), and lies 1.5 Å off the site.", "HSE06 often makes so wide a gap too narrow, by a few tenths of an eV or, in the widest, by over 2 eV, so levels may lie further from one edge or both than is given, and one just inside the true gap may be missed."], "on_the_method": {"known_error": "Only two deep acceptors' levels were checked, which were 0.06 and 0.13 eV deeper than measured."}}, "run_times": {"this_property": ["Our DFT code, r²SCAN single point (18 atoms, 24 k-points): 19 s on 4 vCPUs (AMD EPYC).", "Our DFT code, r²SCAN single point (18 atoms, 80 k-points): 17 s on 16 vCPUs (AMD EPYC).", "Our DFT code, r²SCAN single point with band energies, 3 runs (18 atoms, 24 k-points): from 10 s (bands at 14 k-points) to 22 s (bands at 93 k-points) on 16 vCPUs (AMD EPYC), summing to 44 s.", "Our DFT code, HSE06 single point with band energies (18 atoms, 24 k-points, bands at 1 k-point): 3.9 min on 32 vCPUs (Intel Xeon).", "Our DFT code, r²SCAN single point with band energies (18 atoms, 36 k-points, bands at 4 k-points): 8 s on 16 vCPUs (AMD EPYC).", "Our DFT code, r²SCAN DFPT Γ-point phonons, permittivity and Born charges with their ground state (18 atoms, 36 k-points, further k-points of its own for the field's response): 94 s on 16 vCPUs (AMD EPYC).", "pydefect, finite-size charge corrections, 20 runs: 1 to 4 s each on 4 vCPUs (AMD EPYC), summing to 50 s.", "Its runs, timed or not, include those on the perfect crystal, and the semilocal search for the defect's structures."]}}